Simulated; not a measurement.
{"series": "CH3CH(CH3)NC(CH2)NC(CH3)CH3*, on the clean faces of conductors", "what_changes": "the face", "about": "These values are gathered from the members' own records, and the series may have further members that aren't given here. A pair of members is compared in the methods that have both. The methods disagree on it if two put it in opposite orders, each by more than any stated margin, and it's otherwise too close to tell if one is within that margin. Signs are counted likewise. A percentage is null where the mean size is within the margin. Agreement between methods doesn't show that they're right.", "quantities": [{"quantity": "the energy of 8 CH4(g) + 2 NH3(g) → CH3CH(CH3)NC(CH2)NC(CH3)CH3* + 11.5 H2(g), in eV", "methods_and_checks": ["Plane-wave PAW DFT. rev-vdW-DF2 made the structures and vibrations, from starts that learned potentials proposed, and r²SCAN+rVV10, optB88-vdW and RPBE are single points on those structures. optB88-vdW is close kin to rev-vdW-DF2, so their agreement shows little, and RPBE has no dispersion, so it binds large fragments too weakly. A star marks what is adsorbed. Each fragment is alone in its cell on a clean face, where a film that grows is crowded and rough. Energies are electronic, with no zero-point energy unless they say so. Against 9 binding energies of H, O and small molecules on Ru, Rh and Ir, derived from measurements, the mean absolute error was 0.33 eV (29% of the mean size) in rev-vdW-DF2, 0.49 (43%) in r²SCAN+rVV10, 0.33 (29%) in optB88-vdW and 0.29 (25%) in RPBE. In rev-vdW-DF2, all of them were too strong. RPBE's error is mostly that of NH₃ and two alkanes, which it binds too weakly or not at all. In rev-vdW-DF2, 7 differences between them of over 0.2 eV (0.61 on average) were 25% off, and 100% had the right sign. So rev-vdW-DF2 missed our pass mark (0.2 eV and 25%, with differences under 50% off and 85% right in sign). Trends between faces are barely tested. No measured case had a halogen, a precursor or a large ligand, or was on Mo or a compound."], "members": [{"member": "NiSi(111)", "rev-vdW-DF2": 5.84, "r²SCAN+rVV10": 6.59, "optB88-vdW": 5.7, "RPBE": 9.54}, {"member": "η₂-CuAl(001)", "rev-vdW-DF2": 5.89, "r²SCAN+rVV10": 6.92, "optB88-vdW": 5.57, "RPBE": 9.2}], "agreement": {"margin": 0.05, "all methods but RPBE": {"on_each_member's_sign": {"agree": 2, "disagree": 0}, "on_each_pair's_order": {"agree": 0, "disagree": 1}}, "all methods": {"on_each_member's_sign": {"agree": 2, "disagree": 0}, "on_each_pair's_order": {"agree": 0, "disagree": 1}}, "r²SCAN+rVV10 against rev-vdW-DF2": {"on_each_member's_sign": {"agree": 2, "disagree": 0}, "on_each_pair's_order": {"agree": 0, "disagree": 0, "too_close_to_tell": 1}, "mean_difference": 0.89, "mean_absolute_difference_as_percent_of_the_mean_size": 15.2, "mean_absolute_difference_in_changes_between_members_as_percent_of_their_mean_size": null}, "optB88-vdW against rev-vdW-DF2": {"on_each_member's_sign": {"agree": 2, "disagree": 0}, "on_each_pair's_order": {"agree": 0, "disagree": 0, "too_close_to_tell": 1}, "mean_difference": -0.23, "mean_absolute_difference_as_percent_of_the_mean_size": 3.9, "mean_absolute_difference_in_changes_between_members_as_percent_of_their_mean_size": null}, "RPBE against rev-vdW-DF2": {"on_each_member's_sign": {"agree": 2, "disagree": 0}, "on_each_pair's_order": {"agree": 0, "disagree": 0, "too_close_to_tell": 1}, "mean_difference": 3.5, "mean_absolute_difference_as_percent_of_the_mean_size": 59.8, "mean_absolute_difference_in_changes_between_members_as_percent_of_their_mean_size": null}}}]}